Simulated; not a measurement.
{"material": "amorphous Si₉₄Al₆ oxynitride with 85% N", "family": "silicate glasses and oxynitrides", "design": {"base": "Si", "second": "Al", "second_percent": 6, "third": null, "third_percent": 0, "fourth": null, "fourth_percent": 0, "nitrogen": 85}, "nominal_atomic_percent": {"Al": 2.52, "N": 49.32, "O": 8.7, "Si": 39.46}, "method": "One cell of this glass, which learned potentials quenched from the melt and DFT then relaxed. One cell's values scatter about the glass's. Springs kept the hot anions from pairing. So fast a quench leaves more disorder than a real glass has, and the composition may really crystallise or unmix. VASP then calculated the cells in r²SCAN+rVV10 at one k-point, without spin. A cell counts as relaxed if no force is over 0.15 eV/Å. A learned potential proposes how the ions follow a strain or a field, and directions in which it slides are pinned. That can leave one cell's modulus a fifth too high. The moduli are Voigt's averages, an upper bound. Neighbours are counted within 1.32 times the cation's usual distance to its three nearest anions, and their means are over the cations. The mean bond length averages each kind of bond's median. The formation energy is from the elements' crystals and molecules, whose runs had their own cutoff and k-meshes, with no correction. The electrons' responses are plain r²SCAN's. The spectrum is of independent electrons on a finer mesh, with the empty bands raised by HSE06's shift. Tauc's line is fitted where α is 30,000 to 200,000 per cm, and no gap is given where it ends well below the cells' lowest transitions. The index is at 633 nm, from ε∞ in a finite field, with that spectrum's dispersion.", "check_against_measurements": {"summary": "Against measurements on dense films and bulk glasses of oxides and oxynitrides, this method's mean error, and its root-mean-square error in a change, were: density 1% low and 5% (45 cases); Young's modulus 18% low and 21% (29 cases); index 1% high and 3% (34 cases); dielectric constant κ 3% low and 37% (76 cases); Tauc gap 13% low and 23% (31 cases, and 1 with no value). Over amorphous materials of all sorts, they were 1% high and 2% for 50 bond lengths, and 1% high and 13% for 53 coordination numbers. No formation energy or thermal conductivity was compared.", "properties": {"density": {"bar": "met", "least_change_taken_as_resolved": "12%"}, "Young's modulus": {"bar": "missed, with an error in a change of 21% (23% among films), against a bar of 11% and 64% for predicting no change", "least_change_taken_as_resolved": "26%"}, "refractive index": {"bar": "missed, with an error in a change of 4.1% among films, against a bar of 3.5% and 19% for predicting no change", "least_change_taken_as_resolved": "7%"}, "dielectric constant κ": {"bar": "missed, with an error in a change of 37% (45% among films), against a bar of 15% and 90% for predicting no change", "least_change_taken_as_resolved": "57%"}, "Tauc gap": {"bar": "missed, with an error in a change of 23%, against a bar of 9% and 39% for predicting no change", "least_change_taken_as_resolved": "26%"}, "mean bond length": {"bar": "missed, with an error in a change of 2.7% among films, against a bar of 2% and 22% for predicting no change", "least_change_taken_as_resolved": "4%"}, "mean coordination number": {"bar": "missed, with an error in a change of 13% (15% among films), against a bar of 10% and 69% for predicting no change", "least_change_taken_as_resolved": "17%"}}}, "atoms_in_the_cell": {"Al": 3, "N": 49, "O": 9, "Si": 39}, "density_g_per_cm3": 3.022, "youngs_modulus_gpa": 228.602, "mean_coordination": 4.048, "mean_bond_length_angstrom": 1.748, "formation_energy_ev_per_atom": -1.318, "static_dielectric_constant": 8.675, "refractive_index": 1.99, "tauc_gap_ev": 4.365, "bulk_modulus_gpa": 146.739, "shear_modulus_gpa": 92.152, "electronic_dielectric_constant": 3.852, "hse06_gap_between_levels_at_gamma_ev": 3.968, "failures": [], "structure_from_the_learned_potential": {"cubic_cell_side_angstrom": 10.379, "positions_angstrom": {"Al": [[5.316, 2.887, 5.082], [4.698, 1.324, 7.917], [5.456, 9.087, 7.643]], "N": [[3.806, 1.97, 6.278], [6.657, 4.018, 4.286], [1.028, 5.853, 9.53], [10.248, 5.714, 1.754], [1.688, 0.13, 6.644], [7.894, 6.384, 9.388], [1.269, 10.339, 9.689], [7.521, 5.351, 1.645], [2.691, 6.827, 1.232], [5.909, 1.39, 4.179], [6.439, 6.616, 4.212], [5.223, 6.073, 10.108], [9.347, 4.12, 8.618], [5.942, 0.183, 1.567], [7.926, 7.786, 5.871], [9.374, 3.881, 4.168], [8.257, 2.327, 5.711], [3.397, 1.593, 0.472], [9.295, 9.794, 6.983], [6.839, 9.122, 8.812], [1.351, 2.986, 9.732], [6.738, 9.27, 3.771], [0.76, 1.221, 1.792], [2.106, 3.941, 5.719], [2.362, 6.264, 6.975], [6.054, 2.651, 7.046], [3.612, 6.38, 4.866], [4.944, 5.42, 2.471], [3.44, 4.19, 0.92], [3.871, 10.002, 8.089], [9.168, 8.811, 9.271], [6.346, 0.054, 6.524], [8.309, 1.636, 2.714], [9.069, 7.496, 3.311], [7.693, 5.21, 6.604], [5.403, 7.324, 6.868], [3.992, 3.402, 3.81], [10.174, 0.815, 4.501], [3.849, 3.199, 8.582], [4.587, 8.121, 2.626], [5.677, 2.655, 1.641], [9.94, 6.705, 7.419], [0.817, 6.025, 4.32], [2.401, 1.288, 4.178], [8.142, 1.377, 8.355], [0.209, 8.534, 5.357], [7.42, 8.008, 1.187], [4.647, 4.712, 6.825], [6.777, 3.906, 9.366]], "O": [[1.357, 3.646, 3.133], [5.614, 1.332, 9.44], [9.304, 10.232, 0.871], [1.616, 8.405, 3.182], [2.79, 9.734, 1.445], [8.924, 2.474, 0.286], [0.409, 8.043, 0.753], [1.623, 8.286, 8.37], [4.167, 9.863, 5.132]], "Si": [[0.169, 10.188, 5.913], [0.363, 7.638, 3.959], [8.286, 10.011, 8.381], [2.971, 3.086, 10.088], [5.528, 3.838, 8.136], [9.427, 8.109, 6.547], [8.011, 4.018, 5.322], [5.788, 10.283, 4.902], [8.696, 5.626, 8.028], [2.067, 0.603, 0.677], [6.539, 1.497, 2.633], [6.587, 5.154, 3.065], [8.218, 2.858, 9.233], [2.087, 5.661, 5.372], [1.031, 0.908, 3.383], [9.366, 1.363, 1.378], [3.048, 0.591, 5.652], [8.63, 6.69, 1.832], [4.077, 5.792, 0.87], [2.201, 9.818, 8.216], [4.427, 3.677, 2.236], [10.333, 9.367, 10.284], [1.049, 6.534, 0.749], [7.681, 7.969, 4.221], [6.746, 5.413, 10.292], [2.925, 8.294, 2.123], [4.078, 6.32, 6.576], [4.721, 6.723, 3.646], [3.329, 3.498, 6.9], [6.166, 8.971, 2.123], [9.02, 2.103, 4.222], [0.168, 4.786, 3.293], [0.46, 4.247, 9.372], [2.454, 3.061, 4.235], [5.12, 1.334, 0.566], [1.172, 6.787, 8.063], [6.744, 6.593, 6.08], [7.264, 1.514, 6.848], [7.694, 8.07, 9.823]]}}, "structure_relaxed_by_dft": {"cubic_cell_side_angstrom": 10.331, "positions_angstrom": {"Al": [[5.266, 2.877, 5.052], [4.716, 1.28, 7.82], [5.431, 9.017, 7.643]], "N": [[3.784, 1.941, 6.223], [6.634, 3.993, 4.271], [1.067, 5.813, 9.522], [10.161, 5.693, 1.711], [1.692, 0.113, 6.623], [7.85, 6.352, 9.357], [1.262, 10.306, 9.605], [7.457, 5.35, 1.643], [2.641, 6.845, 1.349], [5.885, 1.386, 4.159], [6.41, 6.595, 4.217], [5.182, 6.145, 10.103], [9.297, 4.091, 8.612], [5.943, 0.21, 1.545], [7.888, 7.743, 5.896], [9.38, 3.852, 4.161], [8.287, 2.28, 5.684], [3.395, 1.633, 0.469], [9.227, 9.773, 6.965], [6.801, 9.097, 8.813], [1.321, 2.938, 9.752], [6.728, 9.242, 3.767], [0.759, 1.089, 1.801], [2.059, 3.889, 5.624], [2.342, 6.182, 6.929], [6.045, 2.639, 6.985], [3.589, 6.384, 4.84], [4.903, 5.414, 2.489], [3.428, 4.22, 0.894], [3.871, 9.935, 8.084], [9.15, 8.724, 9.193], [6.293, 0.059, 6.518], [8.303, 1.622, 2.72], [9.021, 7.479, 3.316], [7.676, 5.159, 6.57], [5.373, 7.274, 6.868], [3.924, 3.348, 3.77], [10.135, 0.648, 4.431], [3.791, 3.219, 8.51], [4.584, 8.131, 2.62], [5.664, 2.67, 1.631], [9.905, 6.633, 7.411], [0.879, 6.057, 4.173], [2.339, 1.186, 4.104], [8.103, 1.383, 8.345], [0.236, 8.45, 5.423], [7.418, 7.99, 1.196], [4.635, 4.672, 6.738], [6.711, 3.913, 9.321]], "O": [[1.341, 3.629, 3.015], [5.579, 1.369, 9.373], [9.185, 10.23, 0.753], [1.492, 8.786, 3.197], [2.837, 9.738, 1.351], [8.883, 2.504, 0.328], [0.402, 8.052, 0.796], [1.651, 8.217, 8.35], [4.151, 9.783, 5.11]], "Si": [[0.163, 10.13, 5.913], [0.315, 7.659, 3.976], [8.246, 9.979, 8.375], [2.955, 3.106, 10.027], [5.485, 3.804, 8.076], [9.382, 8.064, 6.602], [8.004, 3.964, 5.286], [5.759, 10.238, 4.885], [8.653, 5.579, 8.007], [2.034, 0.672, 0.632], [6.54, 1.522, 2.626], [6.547, 5.128, 3.062], [8.163, 2.855, 9.228], [2.077, 5.614, 5.297], [1.085, 0.403, 3.313], [9.36, 1.359, 1.389], [3.014, 0.576, 5.577], [8.578, 6.672, 1.822], [4.044, 5.818, 0.912], [2.207, 9.757, 8.18], [4.383, 3.663, 2.217], [10.281, 9.345, 10.212], [1.029, 6.533, 0.763], [7.652, 7.948, 4.251], [6.68, 5.41, 10.26], [2.946, 8.361, 2.108], [4.053, 6.278, 6.54], [4.701, 6.729, 3.637], [3.276, 3.471, 6.818], [6.18, 8.965, 2.115], [9.084, 2.027, 4.21], [0.171, 4.761, 3.223], [0.438, 4.214, 9.404], [2.365, 2.95, 4.125], [5.107, 1.355, 0.556], [1.183, 6.722, 8.036], [6.712, 6.534, 6.078], [7.262, 1.503, 6.813], [7.665, 8.029, 9.783]]}}, "run_times": ["melt and quench on the learned potential PET-MAD-S 1.6 (with VASP's single points, to correct its pressure), 6 runs (98 to 100 atoms): 5,587 to 10,502 s each on 4 vCPUs (AMD EPYC).", "r²SCAN+rVV10 relaxation in VASP, 6 runs (98 to 100 atoms): 209 to 350 s each on 16 vCPUs (AMD EPYC, Intel Xeon).", "r²SCAN response to a field in VASP, 4 runs (98 to 100 atoms): 645 to 2,766 s each on 16 vCPUs (AMD EPYC).", "r²SCAN+rVV10 force constants in VASP, 4 runs (98 to 100 atoms): 328 to 964 s each on 16 vCPUs (AMD EPYC, Intel Xeon).", "r²SCAN+rVV10 elastic constants in VASP, 6 runs (98 to 100 atoms): 471 to 911 s each on 16 vCPUs (AMD EPYC, Intel Xeon).", "HSE06 levels in VASP, 4 runs (98 to 100 atoms): 92 to 272 s each on 16 vCPUs (AMD EPYC, Intel Xeon).", "r²SCAN optical spectrum in VASP, 4 runs (98 to 100 atoms): 305 to 511 s each on 16 vCPUs (AMD EPYC, Intel Xeon)."]}